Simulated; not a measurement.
{"formula": "Sb3Te2Se2", "space_group": "C2/m", "property": "Mössbauer parameters", "of": {"nucleus": "121Sb"}, "method": {"name": "r²SCAN+rVV10", "program": "dft", "known_error": "In our tests its isomer shifts missed 16 measured ones by 0.5 mm/s on average, and its quadrupole couplings missed 83 measured ones of various elements, three of them Sb's, by 10% in the median."}, "notes": ["The parameters are for atoms at rest. Velocities are for the γ ray of 37.13 keV. The coupling is eQVzz, for the ground level's tabulated quadrupole moment Q of −543 mb (Stone, IAEA, INDC(NDS)-0833, 2021). A site's number counts its element's sites in the structure's order.", "The isomer shift is against InSb, from the density at the nucleus by a straight line that is fitted to the measured shifts of 16 sites. In our tests that line put InSb itself at +0.47 mm/s, and not at zero. How well it ranks similar crystals hasn't been tested.", "Spin–orbit coupling is left out, which can move the gradients at and beside Sb and Te. In our tests it moved some heavy elements' by next to nothing, and Bi's in Bi₂Se₃ by over half."], "caution": "Some of these results are doubtful; see the notes after them.", "structure": {"cell": {"a": 13.99, "b": 4.235, "c": 7.245, "beta": 95.04}, "sites": [["Sb", "2a", 0, 0, 0], ["Sb", "4i", 0.26, 0, 0.7555], ["Te", "4i", 0.1181, 0, 0.3861], ["Se", "4i", 0.3739, 0, 0.1003]], "relaxed_in": "r²SCAN+rVV10", "starting_structure": "a calculated one from the Alexandria database"}, "values": {"sites": {"Sb1": {"isomer_shift_mm_per_s": -5.98, "quadrupole_coupling_mm_per_s": 6.68, "Vzz_1e21_V_per_m2": -15.2, "asymmetry": 0.36, "Vzz_axis": "towards a neighbouring Te"}, "Sb2": {"isomer_shift_mm_per_s": -6.02, "quadrupole_coupling_mm_per_s": 0.98, "Vzz_1e21_V_per_m2": -2.24, "asymmetry": 0.56, "Vzz_axis": "at 79° to its shortest bond (to Se)"}}, "mean_isomer_shift_mm_per_s": -6.0}, "ground_state": {"method": "r²SCAN+rVV10", "program": "dft", "energy_above_hull_meV_per_atom": 80, "magnetic_order": "none"}, "notes_on_the_results": {"notes": ["At Sb2, a coarser mesh of k-points changes the quadrupole coupling by 0.09 mm/s.", "By Löwdin's projections, Sb1's valence shell holds 1.91 s and 2.72 p electrons, of which the p orbital along the axis of Vzz holds 1.02 electrons, and the two across it 0.85 each on average; Sb2's valence shell holds 1.92 s and 2.71 p electrons, of which the p orbital along the axis of Vzz holds 0.92 electrons, and the two across it 0.90 each on average. These counts move charge from anions to cations, so they compare only between sites with like neighbours, and to about 0.03 electron. In our tests an imbalance of under 0.2 electron followed the gradient poorly. In a few test crystals an s electron was worth about −19 mm/s of shift, and a p electron +1."]}, "run_times": {"this_property": ["r²SCAN+rVV10 single point with electric field gradients, 2 runs (7 atoms): 15 s (900 k-points) and 34 s (2,000 k-points) on 16 vCPUs (AMD EPYC).", "r²SCAN+rVV10 single point (7 atoms, 432 k-points): 16 s on 16 vCPUs (AMD EPYC).", "Together these used 17 vCPU-minutes."]}}